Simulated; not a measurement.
{"formula": "Fr6RaCl8", "space_group": "Fm-3m", "property": "electric field gradients and quadrupole couplings", "method": {"name": "r²SCAN+rVV10", "program": "dft", "known_error": "In our tests on 74 crystals, 83 quadrupole couplings of various elements lay typically 10% from the measured ones, and within 25% four times in five, though small ones can be far off."}, "notes": ["The gradients are for atoms at rest. Vzz is the tensor's principal value of largest size. A coupling is the size of eQVzz/h, for the isotope's tabulated quadrupole moment Q (Stone, IAEA, INDC(NDS)-0833, 2021). A site's number counts its element's sites in the structure's order.", "We haven't compared a gradient at Fr with measurement, so the known error doesn't cover it.", "The values leave out spin–orbit coupling.", "The remaining notes are on the crystal's structure and ground state.", "Nearly all the compounds of Fr and Ra from which the hull is built are copies of like elements' compounds, so a missing competing phase is likelier than usual.", "The gap of a halide in r²SCAN+rVV10 is typically 25 to 35% too narrow, by our tests.", "With spin–orbit coupling a gap in r²SCAN+rVV10 is usually too narrow, so it needn't be nearer the real one than the gap without."], "caution": "Some of these results are doubtful; see the notes after them.", "structure": {"cell": {"a": 14.131}, "sites": [["Fr", "24d", 0, 0.25, 0.25], ["Ra", "4a", 0, 0, 0], ["Cl", "8c", 0.25, 0.25, 0.25], ["Cl", "24e", 0.2218, 0, 0]], "relaxed_in": "r²SCAN+rVV10", "starting_structure": "a guess, made by putting other elements into another crystal's structure, with its cell estimated from like compounds, by learned potentials and a fit to DFT's volumes"}, "values": {"sites": {"Fr": {"Vzz_1e21_V_per_m2": 7.03, "asymmetry": 0.82}, "Ra": {"Vzz_1e21_V_per_m2": 0.0}, "Cl1": {"Vzz_1e21_V_per_m2": 0.0}, "Cl2": {"Vzz_1e21_V_per_m2": 0.06, "asymmetry": 0.0, "Vzz_axis": "along ⟨100⟩ (towards a neighbouring Ra)", "isotope": "35Cl", "quadrupole_coupling_size_MHz": 0.118, "highest_NQR_line_MHz": 0.059}}}, "ground_state": {"method": "r²SCAN+rVV10", "program": "dft", "energy_above_hull_meV_per_atom": 77, "magnetic_order": "none"}, "notes_on_the_results": {"notes": ["By Löwdin's projections, Cl2's p orbital along the axis of Vzz holds 1.90 electrons, and the two across it 1.91 each on average. These counts move charge from anions to cations, so they compare only between sites with like neighbours, and to about 0.03 electron. In our tests an imbalance of under 0.2 electron followed the gradient poorly.", "Where the asymmetry is near 1, Vzz's sign and axis say little."]}, "run_times": {"this_property": ["r²SCAN+rVV10 single point with electric field gradients (15 atoms, 4×4×4 k-mesh): 65 s on 4 vCPUs (Intel Xeon).", "r²SCAN+rVV10 single point (15 atoms, 4×4×4 k-mesh): 94 s on 4 vCPUs (Intel Xeon).", "Together these used 11 vCPU-minutes."]}}